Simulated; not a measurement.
{"formula": "V3W3Sn2", "space_group": "R32", "property": "orbital make-up of the electronic states", "method": {"name": "r²SCAN, with Löwdin's projections of the states", "program": "our DFT code", "known_error": "In our tests on 61 crystals, our DFT code and VASP agreed within 0.05 eV on a centre and 1 point on a share nine times in ten, but another choice of orbitals often changes a share by 10 to 60% of itself, and typically moves a centre by 0.1 eV, or by 0.3 for an early metal's d and 0.7 for a metal's p."}, "notes": ["Our DFT code projects the states on free atoms' orbitals, made orthogonal by Löwdin's method, and our own script averages over energy, so counts and shares are approximate.", "A shell's centre is the mean energy of the middle 80% of its filled states, over all its element's atoms, and its marks are the means around their 10% and 90% points. Its count includes its share of the bonds, so a formally empty shell has one too.", "Energies are from the Fermi level, and states are counted down to −17 eV. A shell may have gaps between its marks, so its centre is a mean and needn't be a level. Weight in a distant band can pull a mark far out, and the centre too.", "Densities of states are of both spins, and are converged to about 5%, except beside narrow peaks and in dips. Those at the Fermi level are averaged over about 0.1 eV, so beside a steep edge they take in its tail.", "The rest of the states lies in shells that aren't named, such as most elements' outer s, or in no orbital, as between the atoms. Most metals' empty p shells aren't projected on, so their neighbours' counts and shares take in part of that weight.", "These states are calculated without spin–orbit coupling, which would split Sn 5p and W 5d.", "The remaining notes are on the crystal's structure and ground state.", "r²SCAN puts grey tin, the reference for Sn, about 0.1 eV per atom too far below white tin, the metal (against the real difference in Mehl et al., arXiv:2010.07168). So a metal's formation energy can be about 0.1 eV too high for each Sn atom, as our fit to measured intermetallics also finds, with a wide scatter. That changes its energy above the hull only where elemental Sn is a competing phase."], "structure": {"cell": {"a": 7.115, "c": 8.628}, "sites": [["V", "9d", 0.2625, 0, 0], ["W", "9e", 0.7583, 0, 0.5], ["Sn", "6c", 0, 0, 0.2343]], "relaxed_in": "r²SCAN", "starting_structure": "a guess, made by putting other elements into a structure that a learned potential had relaxed, and scaling its cell"}, "values": {"filled_shells": {"V 3d": {"electrons_per_atom": 4.0, "centre_eV": -1.88, "lower_mark_eV": -4.2, "upper_mark_eV": -0.5}, "W 5d": {"electrons_per_atom": 5.1, "centre_eV": -2.62, "lower_mark_eV": -5.1, "upper_mark_eV": -0.9}, "Sn 5s": {"electrons_per_atom": 1.2, "centre_eV": -9.1, "lower_mark_eV": -10.2, "upper_mark_eV": -5.4}, "Sn 5p": {"electrons_per_atom": 3.0, "centre_eV": -4.13, "lower_mark_eV": -6.2, "upper_mark_eV": -1.6}}, "states_at_the_fermi_level_per_eV_per_atom": 0.44, "mean_states_per_eV_per_atom_in_ranges_from_the_fermi_level": {"−1.5 to 0 eV": 0.88, "−0.3 to 0 eV": 0.34, "0 to 0.3 eV": 0.53, "0 to 1.5 eV": 0.77}, "shares_at_the_fermi_level_percent": {"V 3d": 63, "W 5d": 30, "Sn 5p": 3, "the rest": 4}, "states_at_the_fermi_level_per_eV_per_atom_of_its_element": {"V 3d": 0.74, "W 5d": 0.35, "Sn 5s": 0.007, "Sn 5p": 0.045}}, "ground_state": {"method": "r²SCAN", "program": "our DFT code", "energy_above_hull_meV_per_atom": 145, "magnetic_order": "none"}, "notes_on_the_results": {"notes": ["Within 1.5 eV of the Fermi level the density of states, per eV and atom and averaged over about 0.1 eV, is highest (1.44) at −0.90 eV. It stays above half of that from −1.63 to −0.53 eV, which reaches beyond those 1.5 eV. Within 1.5 eV of the Fermi level it is lowest (0.29) at −0.25 eV."]}, "run_times": {"this_property": ["Our DFT code, r²SCAN single point with density of states (8 atoms, 7×7×7 k-mesh, 13×13×13 k-mesh for the density of states): 28 s on 16 vCPUs (AMD EPYC)."]}}